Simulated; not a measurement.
{"formula": "KPbScBr6", "space_group": "P-31c", "property": "refractive index and optical absorption", "method": {"name": "r²SCAN+rVV10 by independent particles, moved to HSE06's gap, without excitons, local fields, phonons or spin–orbit coupling", "program": "dft", "known_error": "In our tests on 54 crystals with direct gaps over 1.2 eV, it missed the refractive index measured below the gap by 3% on average, while Abbe numbers were about a quarter too high, and absorption near the edge was often only half the measured."}, "notes": ["If p, d or f levels of Pb form a band edge, spin–orbit coupling mixes them, which can brighten a weak or forbidden transition, though not one that parity forbids, and can shrink the spread between polarisations.", "The onsets share the error of HSE06's gap. In our tests on ten halides of Tl or Pb, HSE06 without spin–orbit coupling missed the measured gap by 0.3 eV on average, either way.", "In our tests on five halides of Tl or Pb, HSE06's gap with the coupling was 0.4 to 1.0 eV narrower than the measured one.", "Coordinates of k are in the reciprocal axes of the conventional cell.", "The remaining notes are on the crystal's structure and ground state.", "The gap of a halide in r²SCAN+rVV10 is typically 25 to 35% too narrow, by our tests.", "With spin–orbit coupling a gap in r²SCAN+rVV10 is usually too narrow, so it needn't be nearer the real one than the gap without."], "caution": "Some of these results are doubtful; see the notes after them.", "structure": {"cell": {"a": 7.404, "c": 13.211}, "sites": [["K", "2b", 0, 0, 0], ["Pb", "2c", "1/3", "2/3", 0.25], ["Sc", "2d", "2/3", "1/3", 0.25], ["Br", "12i", 0.0366, 0.3835, 0.6317]], "relaxed_in": "r²SCAN+rVV10", "starting_structure": "a calculated one from the Alexandria database"}, "values": {"refractive_index_at_long_wavelengths": 1.91, "electronic_permittivity": 3.65, "refractive_index_at_589_nm": 1.98, "refractive_index_at_589_nm_by_polarisation": {"across c": 2.01, "along c": 1.92}, "birefringence_at_long_wavelengths": 0.073, "birefringence_at_589_nm": 0.09, "abbe_number": 19, "onset_of_direct_absorption_at_1_per_μm_eV": 4.3, "onset_above_band_gap_eV": 0.0, "onset_of_direct_absorption_at_10_per_μm_eV": 4.3, "direct_absorption_at_589_nm_per_μm": 0, "efficiency_of_an_ideal_solar_cell_0.5_μm_thick_by_direct_absorption_percent": 0.0}, "ground_state": {"method": "r²SCAN+rVV10", "program": "dft", "energy_above_hull_meV_per_atom": 29, "magnetic_order": "none"}, "notes_on_the_results": {"notes": ["Every transition is moved up by 0.88 eV, which makes the least direct gap 4.30 eV, as in HSE06. That is also its band gap.", "The transition across r²SCAN+rVV10's least direct gap, at a point near k = (0.35, −0.18, 0.05), is weak: its Kane energy 2|p|²/m is 0.91 eV, as a mean over polarisations (1.4 across c and 0.00 along c). That is summed over the 2 transitions within about 0.03 eV of the lowest. The first transition at that point whose mean Kane energy is 1 eV or more lies 1.41 eV higher. But absorption is strong just above that gap, so the transition across the least direct gap doesn't describe the edge.", "Some polarisation reaches 1 per μm at 4.30 eV, and at 4.45 eV all of them do, a spread of 0.15 eV. By axis, it is first reached at 4.30 eV across c and 4.45 eV along c.", "Up to 11 eV, the mean ε₂, smoothed by 0.1 eV, has peaks of 3.9 at 4.4 eV, 1.8 at 4.9 eV, 5.5 at 6.1 eV and 6.8 at 6.8 eV.", "Spin–orbit coupling, which is left out, narrows the least direct gap by 0.36 eV, and may move the onsets by as much."]}, "run_times": {"this_property": ["HSE06 single point with band energies (18 atoms, 12 k-points, bands at 3 k-points): 22 s on 16 vCPUs (Intel Xeon).", "r²SCAN+rVV10 single point with independent-particle optics (18 atoms, 48 k-points, 193 bands, k·p interpolation between the k-points): 57 s on 4 vCPUs (Intel Xeon).", "r²SCAN+rVV10 single point with independent-particle optics (18 atoms, 48 k-points, 1 k-point for the optics, 53 empty bands): 33 s on 4 vCPUs (Intel Xeon).", "Together these used 12 vCPU-minutes."]}}